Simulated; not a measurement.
{"step": "Ta(NH)F4* → TaF4* + NH*", "face": "ε-TaN(10-11)", "about": "Part of a network of reactions for the thermal atomic layer deposition of TaN on itself. The slab was cut from the crystal at rev-vdW-DF2's lattice (a = 5.210, c = 2.913 Å), and is 9.2 Å thick, with its lowest 58% of atoms held and N outermost. In rev-vdW-DF2 it had the lowest surface energy of 12 endings with the film's own formula, of 4 low-index faces that aren't polar, each in its smallest cell. In rev-vdW-DF2's tests of this slab with Cl, CO and an adatom, a finer k-mesh than the energies' moved an energy of adsorption by up to 0.02 eV (0.7%), a wider cell (where the site was the same) by 0.006 eV (0.3%), and more held layers by 0.03 eV (1.1%), where the percentages are of those energies' mean size. Vibrations are taken on a rigid slab, so by the reduced mass the stretch of a bond to one of its N, other than H's, can be a quarter or more too low. The film is taken to be this form of the crystal, though it may grow in another, or be amorphous.", "method": "Plane-wave PAW DFT in our DFT code. rev-vdW-DF2 made the structures and vibrations, from starts that learned potentials proposed, and r²SCAN+rVV10, optB88-vdW and RPBE are single points on those structures. optB88-vdW is close kin to rev-vdW-DF2, so their agreement shows little, and RPBE has no dispersion, so it binds large fragments too weakly. A star marks what is adsorbed. Each fragment is alone in its cell on a clean face, where a film that grows is crowded and rough. Energies are electronic, with no zero-point energy unless they say so. The slab is Ta48N48, with its lowest 56 atoms held, in a cell of 1.12 nm² by 25 Å, with a dipole correction. Its k-mesh is 2×2 shifted for structures and 3×3 shifted for energies, which are extrapolated from a Gaussian smearing of 0.2 eV. Each energy had a search for lower electronic states. rev-vdW-DF2's also tested for a magnet, and the other methods have spin only where it found one. Wavenumbers are with the slab held still, so by the reduced mass the stretch of a bond to one of its atoms is too low, by up to about half where that atom is much the lighter. Reactants and products are each at their lowest found, and apart, from runs that aren't among those timed here. Atoms count as bonded within 1.22 times the sum of their covalent radii plus 0.1 Å, and hollows of different stacking aren't told apart.", "search": "The learned potential PET-MAD began 18 scans and 40 guesses with the bonds half made, and refined the lowest, which it also tried at 24 other places. Another learned potential climbed from 32 copies of the lowest tops. DFT tried 3 of the lowest paths, and a lower one may exist. Moves between sites and conformers are taken to be faster than the step. One calculator jumped between all these structures, which is the likely cause of any warning on its trajectory's energy.", "known_errors": ["Against 15 barriers of small molecules on Ru, Rh, Ir and NiAl, derived from measurements (three are those of functionals that match molecular beams, one of them RPBE), the mean absolute error was 0.41 eV (46% of the mean size) in rev-vdW-DF2, 0.50 (55%) in r²SCAN+rVV10, 0.35 (39%) in optB88-vdW and 0.16 (18%) in RPBE. On average rev-vdW-DF2 put the 7 from the gas 0.56 eV (77%) too low, the 5 splittings on the surface 0.29 eV (31%) too low and the 3 recombinations 0.28 eV (22%) too high. In rev-vdW-DF2, 29 differences between them of over 0.2 eV (0.87 on average) were 58% off, and 86% had the right sign. So rev-vdW-DF2 missed our pass mark (0.2 eV and 25%, with differences under 50% off and 85% right in sign). RPBE met it. Trends between faces are barely tested. No measured case had a halogen, a precursor or a large ligand, or was on Mo or a silicide.", "In all 26 whole reactions that were checked against tabulated enthalpies (of metal halides, carbonyls and RuO₄), all four methods put the way from the gaseous precursor to the film too far uphill, by a mean 1.6 to 1.9 eV a molecule (47% to 57% of the mean size). Their spread doesn't show this error, and how it's shared among the steps is unknown.", "A random 162 steps were searched again on PET-MAD alone, about three times as hard and from another seed. In rev-vdW-DF2 its top was over 0.1 eV lower (about 14% of a typical barrier) in 24, and that much higher in 11. Only 10 of the lower ones were converged saddles that lead to the products, and those were at most 0.5 eV lower.", "As a test of the program alone, VASP made r²SCAN+rVV10 single points on the same structures for 1099 steps of smaller fragments without spin. Its barriers differed from our DFT code's by a mean 0.004 eV (0.6% of their mean size), and by at most 0.03."], "outcome": "The top is a saddle that was converged on DFT's forces, with a negative curvature along its mode. DFT relaxations from its two sides gave the structures before and after it. Those could stop at 0.05 eV/Å, so either may be a shelf and no true minimum.", "top_above_the_reactants_eV": {"rev-vdW-DF2": 0.49, "r²SCAN+rVV10": 0.57, "optB88-vdW": 0.51, "RPBE": 0.75, "range": "0.26 eV, 45% of their mean size (0.08 eV without RPBE)"}, "reaction_energy_eV": {"rev-vdW-DF2": -0.4, "r²SCAN+rVV10": -0.41, "optB88-vdW": -0.46, "RPBE": -0.39, "range": "0.07 eV, 17% of their mean size (0.06 eV without RPBE)", "signs": "agree"}, "rates": {"about": "By transition-state theory, at kT/h over the highest in free energy of the top and the two sides, with no tunnelling, diffusion or count of equivalent paths. Where two fragments meet, a constant is per site, and is to be multiplied by both coverages. The adsorbate's atoms vibrate harmonically on a rigid slab, with imaginary modes and those under 50 cm⁻¹ raised to that, which understates the entropy of what is loosely bound.", "°C": [200, 300, 400], "forward": {"rev-vdW-DF2_zero_point_change_to_the_top_eV": -0.08, "rev-vdW-DF2_prefactor_over_the_top_at_300_°C_per_s": "8.3e+12", "log10_rate_constant_per_s": {"rev-vdW-DF2": [8.4, 9.3, 9.9], "r²SCAN+rVV10": [7.6, 8.6, 9.3], "optB88-vdW": [8.3, 9.1, 9.8], "RPBE": [5.7, 7.0, 8.0], "range": [2.7, 2.3, 1.9], "range_without_RPBE": [0.8, 0.7, 0.6]}}, "backward": {"rev-vdW-DF2_zero_point_change_to_the_top_eV": -0.04, "rev-vdW-DF2_prefactor_over_the_top_at_300_°C_per_s": "4.6e+12", "log10_rate_constant_per_s": {"rev-vdW-DF2": [3.5, 5.1, 6.3], "r²SCAN+rVV10": [2.5, 4.3, 5.6], "optB88-vdW": [2.7, 4.5, 5.7], "RPBE": [0.9, 2.9, 4.4], "range": [2.6, 2.2, 1.9], "range_without_RPBE": [1.0, 0.8, 0.7]}}}, "in_rev-vdW-DF2": {"apart": {"Ta(NH)F4*": "Ta to 1 N and 2 Ta; F to 1 Ta (×2); N to 2 Ta", "TaF4*": "Ta to 1 N and 4 Ta; F to 1 Ta (×3)", "NH*": "N to 3 Ta"}, "along_the_path": {"before": {"eV_against_the_top_on_the_structures_mesh": -0.34, "parting_Ta1–N6_Å": 2.13, "bonded": "Ta to 2 N and 4 Ta; F to 1 Ta (×3); N to 2 Ta"}, "top": {"eV_against_the_top_on_the_structures_mesh": 0.0, "parting_Ta1–N6_Å": 2.59, "bonded": "Ta to 2 N and 4 Ta; F to 1 Ta (×3); N to 2 Ta"}, "after": {"eV_against_the_top_on_the_structures_mesh": -0.15, "parting_Ta1–N6_Å": 3.43, "bonded": "Ta to 2 N and 4 Ta; F to 1 Ta (×3); N to 3 Ta"}}, "at_the_top": {"bonds_to_the_slab_Å": {"Ta1–N(s)": [2.0, 2.18], "Ta1–Ta(s)": [2.86, 3.09, 3.12, 3.49], "F2–Ta(s)": [2.29], "F3–Ta(s)": [2.07], "F5–Ta(s)": [2.23], "N6–Ta(s)": [2.06, 2.12]}, "own_bonds_Å": {"Ta1–F2": 2.06, "Ta1–F3": 2.09, "Ta1–F4": 1.91, "Ta1–F5": 2.13, "Ta1–N6": 2.59, "N6–H7": 1.03}, "bader_charge_e": -1.25, "bader_charges_e": {"Ta1": 2.58, "F2": -0.72, "F3": -0.7, "F4": -0.66, "F5": -0.72, "N6": -1.43, "H7": 0.39}, "work_function_eV": {"clean": 4.28, "with_it": 4.89}, "d_band_centre_of_the_bonded_atoms_when_clean_eV": 0.92, "largest_move_of_a_slab_atom_Å": 0.12, "wavenumbers_cm-1": "167i 88 99 123 135 163 204 214 241 266 272 316 378 392 419 430 464 545 607 774 3362", "structure_Å": "Ta1 0.00 0.00 1.11; F2 0.27 2.03 1.33; F3 2.05 0.22 1.47; F4 -0.66 -0.08 2.90; F5 0.82 -1.95 1.35; N6 -2.22 1.23 0.56; H7 -2.31 1.12 1.58; Ta(s) -1.60 0.30 -1.25; Ta(s) 0.42 2.91 -0.78; Ta(s) 0.45 -2.38 -0.80; N(s) 0.50 0.82 -0.84; Ta(s) 2.66 0.26 -0.50; N(s) -1.14 -1.29 0.09; Ta(s) -2.78 2.92 -0.48"}}, "run_times": ["a search for a fragment's poses with the learned potential PET-MAD (103 atoms): 801 s on 16 vCPUs (Intel Xeon).", "a search for a step's saddles with the learned potential PET-MAD (103 atoms): 1,148 s on 16 vCPUs (Intel Xeon).", "rev-vdW-DF2 search for a saddle and its ends in our DFT code, with the learned potential PET-MAD choosing the steps, 2 runs (103 atoms): 791 to 2,934 s each on 16 vCPUs (AMD EPYC, Intel Xeon).", "rev-vdW-DF2 relaxation of a slab in our DFT code (96 atoms): 72 s on 16 vCPUs (AMD EPYC).", "rev-vdW-DF2 single point on a slab in our DFT code, with a search for lower electronic states, 3 runs (96 to 103 atoms): 51 to 1,985 s each on 16 vCPUs (Intel Xeon).", "r²SCAN+rVV10 single point on a slab in our DFT code, with a search for lower electronic states, 2 runs (96 to 103 atoms): 514 to 1,773 s each on 16 vCPUs (Intel Xeon).", "optB88-vdW single point on a slab in our DFT code, with a search for lower electronic states, 2 runs (96 to 103 atoms): 78 to 95 s each on 16 vCPUs (AMD EPYC).", "RPBE single point on a slab in our DFT code, with a search for lower electronic states, 2 runs (96 to 103 atoms): 82 to 153 s each on 16 vCPUs (AMD EPYC, Intel Xeon).", "searches for saddles and their ends with a learned potential, and not DFT (103 atoms): 52 s on one shared H100.", "rev-vdW-DF2 force constants of an adsorbate by finite differences in our DFT code, 2 runs (103 atoms): 605 to 1,782 s each on 16 vCPUs (AMD EPYC, Intel Xeon)."]}